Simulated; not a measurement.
{"formula": "SiC", "space_group": "P6_3mc", "property": "band gap under pressure", "method": {"name": "r²SCAN, from cells of slightly less and more volume with the shape and atoms relaxed, at 0 K", "program": "our DFT code", "known_error": "In our tests of r²SCAN on nine mostly stiff crystals without moments, the gap's dE/d ln V was on average 1.0 eV from the measured one and its dE/dP 7 meV per GPa, though a soft crystal's error per GPa can be many times that."}, "notes": ["The remaining notes are on the crystal's structure and ground state.", "A crystal with this formula and space group has been made, but this one began from another, predicted structure, and needn't have the same arrangement of atoms.", "The gap in r²SCAN is typically 20 to 30% too narrow, by our tests."], "caution": "Some of these results are doubtful; see the notes after them.", "structure": {"cell": {"a": 3.078, "c": 10.076}, "sites": [["Si", "2a", 0, 0, 0], ["Si", "2b", "1/3", "2/3", 0.25], ["C", "2a", 0, 0, 0.1874], ["C", "2b", "1/3", "2/3", 0.4381]], "relaxed_in": "r²SCAN", "starting_structure": "a calculated one from the Alexandria database"}, "values": {"gap_slope_with_pressure_meV_per_GPa": 2.0, "gap_slope_with_log_volume_eV": -0.46, "least_direct_gap_slope_with_log_volume_eV": -0.71, "hydrostatic_bulk_modulus_GPa": 228}, "measured": ["Measured: bulk modulus 220 GPa (4H, 300 K, adiabatic, from measured elastic constants).", "Measured: bulk modulus 220 GPa (4H, 300 K).", "Measured on SiC (4H, P63mc): pressure slope of the gap 2.7 meV/GPa (7 K, indirect, N-doped, up to 5 GPa)."], "ground_state": {"method": "r²SCAN", "program": "our DFT code", "energy_above_hull_meV_per_atom": 0, "band_gap_eV": 2.6, "magnetic_order": "none"}, "notes_on_the_results": {"notes": ["With 2% less and more volume (steps of 0.02 in ln V), and the shape and atoms relaxed, the pressure changes by +4.73 and −4.38 GPa, which is a bulk modulus of 228 GPa. Each 1% of volume changes a by 0.33% and c by 0.33%.", "The r²SCAN gap changes by +9 meV when squeezed and by −9 meV when stretched, so dE/d ln V is −0.46 eV and dE/dP is 2.0 meV per GPa.", "The least direct gap changes by +14 meV when squeezed and by −14 meV when stretched, so its dE/d ln V is −0.71 eV and its dE/dP is 3.1 meV per GPa.", "A slope of under 1 eV in the volume is within the method's error, so even its sign is unsure.", "The remaining notes are on the crystal's structure and ground state.", "Another structure of this formula is level with the crystal within the error of its estimate. The estimate rests on a stored DFT result in VASP's r²SCAN, shifted by a fit to the scale of our DFT code's r²SCAN. Only the shift depends on a structure that a learned potential relaxed."]}, "run_times": {"this_property": ["Our DFT code, r²SCAN relaxation in a fixed cell, 5 runs (8 atoms, 576 k-points): from 9 s (2 steps) to 15 s (3 steps) on 4 vCPUs (AMD EPYC), summing to 69 s.", "Our DFT code, r²SCAN single point with band energies, 3 runs (8 atoms, 192 k-points, bands at 46 k-points): 2 to 5 s each on 4 vCPUs (AMD EPYC), summing to 12 s.", "Together these used 5.4 vCPU-minutes."]}}